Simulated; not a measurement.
{"formula": "PdCu4Ag", "space_group": "F-43m", "property": "electric field gradients and quadrupole couplings", "method": {"name": "r²SCAN", "program": "dft", "known_error": "In our tests on 74 crystals, 83 quadrupole couplings of various elements lay typically 10% from the measured ones, and within 25% four times in five, though small ones can be far off."}, "notes": ["The gradients are for atoms at rest. Vzz is the tensor's principal value of largest size. A coupling is the size of eQVzz/h, for the isotope's tabulated quadrupole moment Q (Stone, IAEA, INDC(NDS)-0833, 2021)."], "caution": "Some of these results are doubtful; see the notes after them.", "values": {"sites": {"Pd": {"Vzz_1e21_V_per_m2": 0.0}, "Cu": {"Vzz_1e21_V_per_m2": -1.15, "asymmetry": 0.0, "Vzz_axis": "along ⟨111⟩", "isotope": "63Cu", "quadrupole_coupling_size_MHz": 6.13, "highest_NQR_line_MHz": 3.07}, "Ag": {"Vzz_1e21_V_per_m2": 0.0}}}, "structure": {"cell": {"a": 6.796}, "sites": [["Pd", "4a", 0, 0, 0], ["Cu", "16e", 0.6251, 0.6251, 0.6251], ["Ag", "4c", 0.25, 0.25, 0.25]], "relaxed_in": "r²SCAN", "starting_structure": "a calculated one from the Alexandria database"}, "ground_state": {"method": "r²SCAN", "program": "dft", "energy_above_hull_meV_per_atom": 74, "magnetic_order": "none"}, "notes_on_the_results": {"notes": ["At Cu, a coarser mesh of k-points changes the gradient by 8%.", "Among the atoms of Cu, Vzz lies along 4 different directions.", "By Löwdin's projections, Cu's d orbitals hold 9.81 electrons, and dxy + dx²−y² − (dxz + dyz)/2 − dz² is +0.04, with z along the axis of Vzz. These counts move charge from anions to cations, so they compare only between sites with like neighbours, and to about 0.03 electron. A positive imbalance makes Vzz more positive, but uneven p orbitals, which aren't counted, often outweigh it."]}, "run_times": {"this_property": ["r²SCAN single point with electric field gradients, 2 runs (6 atoms): 10 s (13×13×13 k-mesh) and 18 s (17×17×17 k-mesh) on 4 vCPUs (AMD EPYC).", "r²SCAN single point (6 atoms, 10×10×10 k-mesh): 14 s on 4 vCPUs (Intel Xeon).", "Together these used 2.8 vCPU-minutes."]}}